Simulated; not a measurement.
{"material": "amorphous SiO₂/largely crystalline HfO₂ with an oxide layer of 75% Al and 25% Sn", "family": "dipole layers between amorphous silica and largely crystalline hafnia", "design": {"dopant": "Sn", "codopant": "Al", "share": 75}, "added_cations_1e14_per_cm2": {"Al": 5.44, "Sn": 1.81}, "method": "Learned potentials made this structure. NEP89 quenched the two films, and PET-MAD relaxed them, and then, with every mass set to 25 u, melted the middle of the stack at 5000 K, held it at 3200 K for 4.5 ps, cooled it to 1400 K in 9 ps and then to 100 K, and relaxed it. r²SCAN at 500 eV (PAW, Γ point, dipole correction) then relaxed it for up to 12 steps, towards 0.12 eV/Å. Atoms tagged 0 stayed where the potentials put them, and those tagged 2 moved as one body. The undoped stacks' and crystalline oxides' values were calculated beforehand in the DFT code, with the same PAW files. A threshold shift is the vacuum step of a blank, which is the same stack with a layer of HfO₂, less this stack's.", "check_against_measurements": "This method missed its check: for six elements, differences between mean shifts were 0.32 V off, where 0.25 was allowed and predicting no change gives 0.44. That supports a large change's direction, and not its size. The other quantities are unchecked. Measured with Al alone, in other stacks: +40 mV for each 10¹⁴/cm² (Suarez-Segovia et al., IEEE Electron Device Letters), and +0.12 V for 0.56 nm of its oxide (Zheng et al., IEEE Transactions on Electron Devices, 2022). No measured shift was compared for Sn.", "limits": "There is no silicon channel, gate metal or fixed charge, and the layer was put at the interface by hand. The potentials have no explicit long-range electrostatics. PET-MAD's energies favour large dipoles more than r²SCAN's do, so it probably exaggerates differences between layers. The slab's free faces can set its gap. The melt's height is fixed by an assumed volume for each oxide, which the added thickness mostly repeats.", "note": "This is one small glass. Its step scatters from glass to glass by 0.6 to 1.2 V, depending on the layer, so only the mean of many is a prediction. A state's shares are as the DFT code divides it among the atoms, and another division would give other shares.", "zero_of_the_shifts": "The blank only adds HfO₂ to HfO₂, which should shift nothing, yet its vacuum step lies 0.26 ± 0.05 V from that of the stack with no layer, for an unknown cause. So the zero of these shifts is unsure by about that much, and those from the blank were mostly more negative than the measured ones. This layer's mean shift is negative from the blank and positive from the stack with no layer, so the calculation doesn't show which way it moves a threshold.", "threshold_shift_of_all_cells_V": {"mean": -0.05, "standard_error": 0.076, "cells": 117, "mean_from_the_stack_with_no_layer": 0.253}, "r2SCAN": {"vacuum_step_hafnia_less_silica_eV": -2.594, "slab_gap_eV": 2.992, "highest_filled_state_shares": {"Si": 0.03, "O": 0.95, "Hf": 0.01, "Al": 0.01, "Sn": 0.0}, "lowest_empty_state_shares": {"Si": 0.04, "O": 0.56, "Hf": 0.03, "Al": 0.04, "Sn": 0.32}, "threshold_shift_V": 0.192, "largest_force_left_eV_per_angstrom": 0.119, "dopants": {"Al": {"effective_coordination_number": 4.05, "oxygen_bond_angstrom": 1.785, "share_of_its_oxygens_on_Si": 0.7, "share_of_its_oxygens_on_Hf": 0.35}, "Sn": {"effective_coordination_number": 5.09, "oxygen_bond_angstrom": 2.038, "share_of_its_oxygens_on_Si": 0.55, "share_of_its_oxygens_on_Hf": 0.36}}, "Si_O_Si_bridges": 35, "oxygens_on_one_Si": 26, "O_O_bonds": 0}, "structure_from_the_learned_potentials": {"cell_angstrom": [10.5, 10.5, 29.0], "elements": "Si O O O O O Si Si Si O O Si O O O O Si O Si O O Si Si O O O Si O O Si O O Si Si O Si O Si O O Si Si Si O O O O O Si O O O O O O O O O Si O O O Si O Si O Si O O O Si O Hf Hf Hf O O O O O O O O O O O O Hf Hf Hf O O Hf Hf Hf O Hf Hf O Hf Hf O O O O O Hf O O O Hf Hf O Hf O O O Hf O Hf O O O O O O O O Hf O O O O O O Hf Hf Hf O Hf O O O O O O Al O Sn Al O O Al O Sn Al O O O O O O Al O Al", "tags": "111000101110100101011000000101000111100011001001010100101011011010010101222211222112211111121122212121211122111121112212211112222212212122211122111111111111111111111", "positions_angstrom": [[9.048, 5.874, 11.6], [8.935, 5.34, 10.088], [4.104, 0.64, 9.889], [1.648, 9.165, 5.833], [3.771, 7.743, 5.455], [7.476, 1.032, 6.096], [6.372, 1.035, 15.949], [8.667, 5.42, 8.51], [7.146, 4.59, 16.399], [2.91, 5.559, 16.168], [7.335, 9.916, 12.504], [5.131, 8.196, 6.242], [1.524, 8.082, 15.323], [7.151, 5.95, 8.39], [3.136, 3.356, 7.399], [6.524, 7.95, 14.426], [9.757, 3.975, 6.487], [0.189, 5.784, 11.916], [4.71, 3.02, 7.371], [2.36, 10.369, 11.654], [1.776, 4.294, 9.647], [0.182, 9.459, 6.449], [2.316, 7.725, 6.152], [6.136, 0.165, 8.119], [9.752, 8.157, 6.112], [8.655, 4.036, 7.676], [6.038, 0.501, 6.559], [0.391, 9.236, 12.868], [9.465, 2.635, 5.682], [4.57, 6.486, 11.417], [4.958, 1.707, 6.433], [1.26, 6.576, 5.732], [10.224, 6.617, 6.297], [6.505, 0.702, 12.051], [2.582, 2.429, 14.572], [3.675, 0.76, 11.448], [4.141, 9.297, 15.108], [5.891, 5.716, 7.401], [1.317, 1.88, 8.7], [0.708, 3.971, 7.204], [5.535, 1.168, 9.306], [3.1, 3.236, 13.207], [0.189, 0.71, 8.859], [9.818, 6.382, 7.868], [6.829, 2.178, 12.69], [0.458, 9.828, 8.025], [9.933, 0.17, 5.734], [6.647, 1.059, 10.455], [9.016, 1.282, 6.45], [5.379, 7.69, 12.07], [6.062, 6.858, 6.227], [0.046, 0.243, 10.428], [9.345, 1.273, 8.07], [4.539, 5.926, 8.292], [3.838, 7.354, 10.154], [2.402, 7.455, 7.762], [8.244, 7.157, 12.066], [9.585, 5.311, 5.559], [0.764, 0.043, 11.89], [3.371, 2.321, 11.905], [4.741, 8.423, 7.813], [5.192, 7.53, 16.697], [0.5, 9.098, 14.493], [5.104, 2.772, 8.915], [5.541, 8.569, 15.499], [5.697, 9.625, 5.736], [1.774, 3.389, 8.269], [1.65, 3.972, 12.795], [5.662, 4.224, 6.801], [8.639, 4.581, 12.612], [3.788, 7.325, 8.569], [4.933, 0.322, 12.341], [4.326, 4.503, 23.105], [7.826, 9.756, 23.123], [6.075, 1.839, 22.008], [7.826, 0.724, 21.73], [2.587, 7.663, 19.922], [5.356, 1.716, 14.928], [6.077, 8.461, 23.492], [4.327, 3.25, 21.52], [7.829, 8.505, 21.538], [10.072, 0.787, 17.007], [3.903, 9.559, 18.062], [6.073, 5.65, 23.537], [6.072, 0.404, 23.544], [5.676, 5.2, 11.607], [8.058, 3.395, 17.203], [4.328, 4.361, 19.613], [4.497, 8.126, 19.326], [4.11, 2.761, 16.125], [6.322, 7.312, 19.916], [4.326, 0.723, 21.723], [8.597, 9.933, 16.654], [0.607, 0.843, 18.805], [4.325, 9.757, 23.12], [0.825, 0.724, 21.724], [0.825, 4.504, 23.11], [0.514, 3.971, 19.515], [4.328, 8.502, 21.536], [6.403, 4.03, 13.058], [7.824, 4.503, 23.108], [1.295, 10.495, 15.003], [2.576, 0.407, 23.541], [9.129, 4.63, 19.432], [5.912, 2.079, 19.937], [4.344, 6.128, 18.631], [2.577, 7.093, 22.017], [9.572, 3.211, 23.483], [3.096, 1.165, 16.915], [2.358, 4.611, 19.822], [7.856, 6.211, 19.046], [0.714, 8.091, 19.226], [9.579, 8.463, 23.493], [7.747, 9.663, 19.655], [9.755, 2.145, 19.927], [0.411, 2.933, 17.826], [7.826, 5.978, 21.725], [9.575, 1.842, 22.012], [1.321, 9.573, 17.906], [9.577, 7.094, 22.018], [2.577, 5.652, 23.538], [6.53, 4.584, 19.363], [7.903, 0.82, 18.594], [9.497, 7.176, 19.93], [3.96, 3.096, 18.208], [2.577, 3.211, 23.476], [0.821, 3.251, 21.526], [9.577, 0.406, 23.545], [2.576, 1.84, 22.006], [7.825, 3.251, 21.523], [7.652, 5.937, 17.107], [9.575, 5.651, 23.538], [0.827, 5.976, 21.724], [2.476, 1.307, 19.734], [0.826, 8.502, 21.536], [7.73, 2.873, 19.306], [0.826, 9.758, 23.119], [6.076, 7.094, 22.016], [6.074, 3.209, 23.477], [4.384, 0.987, 18.818], [5.675, 1.628, 17.294], [8.088, 8.563, 18.052], [4.327, 5.976, 21.719], [2.576, 8.464, 23.49], [5.478, 4.502, 16.547], [3.186, 5.76, 11.883], [0.996, 1.622, 14.395], [0.481, 1.358, 12.775], [2.698, 9.727, 16.391], [1.744, 5.049, 11.238], [7.97, 1.266, 15.78], [9.55, 9.052, 15.195], [4.431, 5.964, 16.87], [0.783, 6.756, 17.785], [10.344, 4.484, 13.729], [6.916, 8.197, 12.711], [4.437, 3.909, 13.825], [6.471, 9.879, 16.119], [5.715, 9.912, 19.616], [9.982, 9.883, 19.606], [10.289, 2.804, 14.98], [7.344, 4.391, 14.825], [9.501, 2.437, 16.57], [0.12, 5.692, 15.156], [1.359, 6.409, 16.153]]}, "structure_after_r2SCAN": {"cell_angstrom": [10.5, 10.5, 29.0], "elements": "Si O O O O O Si Si Si O O Si O O O O Si O Si O O Si Si O O O Si O O Si O O Si Si O Si O Si O O Si Si Si O O O O O Si O O O O O O O O O Si O O O Si O Si O Si O O O Si O Hf Hf Hf O O O O O O O O O O O O Hf Hf Hf O O Hf Hf Hf O Hf Hf O Hf Hf O O O O O Hf O O O Hf Hf O Hf O O O Hf O Hf O O O O O O O O Hf O O O O O O Hf Hf Hf O Hf O O O O O O Al O Sn Al O O Al O Sn Al O O O O O O Al O Al", "tags": "111000101110100101011000000101000111100011001001010100101011011010010101222211222112211111121122212121211122111121112212211112222212212122211122111111111111111111111", "positions_angstrom": [[8.992, 5.936, 11.559], [8.92, 5.338, 10.08], [4.083, 0.642, 9.858], [1.648, 9.165, 5.833], [3.771, 7.743, 5.455], [7.476, 1.032, 6.096], [6.25, 1.141, 15.83], [8.667, 5.42, 8.51], [7.026, 4.688, 16.263], [2.81, 5.636, 16.014], [7.283, 9.95, 12.515], [5.131, 8.196, 6.242], [1.452, 8.15, 15.232], [7.151, 5.95, 8.39], [3.136, 3.356, 7.399], [6.48, 8.021, 14.424], [9.757, 3.975, 6.487], [0.135, 5.87, 11.879], [4.71, 3.02, 7.371], [2.325, 10.422, 11.646], [1.759, 4.322, 9.625], [0.182, 9.459, 6.449], [2.316, 7.725, 6.152], [6.136, 0.165, 8.119], [9.752, 8.157, 6.112], [8.655, 4.036, 7.676], [6.038, 0.501, 6.559], [0.337, 9.244, 12.778], [9.465, 2.635, 5.682], [4.509, 6.519, 11.408], [4.958, 1.707, 6.433], [1.26, 6.576, 5.732], [10.224, 6.617, 6.297], [6.467, 0.732, 12.029], [2.466, 2.51, 14.462], [3.641, 0.802, 11.406], [4.034, 9.366, 14.977], [5.891, 5.716, 7.401], [1.317, 1.88, 8.7], [0.708, 3.971, 7.204], [5.521, 1.167, 9.286], [3.024, 3.305, 13.102], [0.189, 0.71, 8.859], [9.818, 6.382, 7.868], [6.794, 2.216, 12.646], [0.458, 9.828, 8.025], [9.933, 0.17, 5.734], [6.627, 1.055, 10.438], [9.016, 1.282, 6.45], [5.31, 7.693, 12.125], [6.062, 6.858, 6.227], [0.001, 0.227, 10.398], [9.345, 1.273, 8.07], [4.539, 5.926, 8.292], [3.82, 7.394, 10.15], [2.402, 7.455, 7.762], [8.176, 7.209, 12.024], [9.585, 5.311, 5.559], [0.722, 0.068, 11.841], [3.334, 2.371, 11.828], [4.741, 8.423, 7.813], [5.052, 7.647, 16.632], [0.418, 9.138, 14.395], [5.104, 2.772, 8.915], [5.428, 8.664, 15.414], [5.697, 9.625, 5.736], [1.774, 3.389, 8.269], [1.56, 4.005, 12.688], [5.662, 4.224, 6.801], [8.577, 4.633, 12.548], [3.788, 7.325, 8.569], [4.891, 0.37, 12.314], [4.148, 4.589, 22.924], [7.648, 9.842, 22.943], [5.898, 1.925, 21.828], [7.648, 0.81, 21.55], [2.425, 7.763, 19.746], [5.233, 1.782, 14.791], [5.9, 8.547, 23.312], [4.149, 3.336, 21.34], [7.652, 8.591, 21.357], [9.919, 0.832, 16.824], [3.756, 9.665, 17.912], [5.896, 5.736, 23.357], [5.895, 0.491, 23.364], [5.601, 5.232, 11.518], [7.908, 3.476, 17.049], [4.139, 4.453, 19.453], [4.337, 8.211, 19.144], [3.998, 2.883, 15.963], [6.147, 7.396, 19.746], [4.148, 0.809, 21.542], [8.459, 9.969, 16.473], [0.436, 0.932, 18.625], [4.148, 9.843, 22.939], [0.648, 0.81, 21.543], [0.648, 4.591, 22.93], [0.336, 4.053, 19.327], [4.151, 8.589, 21.356], [6.343, 4.069, 12.947], [7.647, 4.589, 22.928], [1.182, 10.557, 14.89], [2.398, 0.493, 23.36], [8.962, 4.722, 19.267], [5.742, 2.167, 19.77], [4.166, 6.209, 18.479], [2.4, 7.179, 21.837], [9.395, 3.297, 23.303], [2.988, 1.252, 16.754], [2.18, 4.695, 19.66], [7.694, 6.304, 18.897], [0.557, 8.186, 19.06], [9.401, 8.55, 23.313], [7.587, 9.764, 19.485], [9.581, 2.225, 19.755], [0.218, 2.99, 17.656], [7.649, 6.065, 21.544], [9.398, 1.928, 21.832], [1.187, 9.666, 17.755], [9.4, 7.18, 21.838], [2.4, 5.738, 23.358], [6.364, 4.675, 19.183], [7.751, 0.916, 18.427], [9.331, 7.275, 19.763], [3.802, 3.204, 18.032], [2.4, 3.298, 23.295], [0.644, 3.337, 21.346], [9.399, 0.492, 23.364], [2.398, 1.926, 21.826], [7.648, 3.337, 21.343], [7.534, 6.036, 16.959], [9.398, 5.738, 23.358], [0.65, 6.062, 21.544], [2.306, 1.421, 19.563], [0.649, 8.588, 21.356], [7.554, 2.96, 19.134], [0.648, 9.844, 22.939], [5.899, 7.18, 21.836], [5.897, 3.295, 23.297], [4.227, 1.091, 18.652], [5.559, 1.758, 17.162], [7.931, 8.646, 17.893], [4.15, 6.062, 21.539], [2.398, 8.55, 23.31], [5.366, 4.611, 16.405], [3.12, 5.792, 11.862], [0.89, 1.69, 14.298], [0.388, 1.387, 12.693], [2.586, 9.825, 16.246], [1.681, 5.114, 11.178], [7.848, 1.345, 15.629], [9.462, 9.061, 15.073], [4.317, 6.056, 16.727], [0.659, 6.819, 17.653], [10.28, 4.543, 13.637], [6.86, 8.234, 12.7], [4.354, 3.97, 13.756], [6.327, 9.99, 16.024], [5.562, 10.005, 19.456], [9.816, 9.973, 19.432], [10.168, 2.869, 14.848], [7.241, 4.485, 14.699], [9.313, 2.471, 16.396], [0.026, 5.761, 15.054], [1.263, 6.482, 16.035]]}, "run_times": ["melt and quench of 2 cells with the learned potential PET-MAD, 64 runs (165 atoms): 2,051 to 6,573 s each on 4 vCPUs (AMD EPYC, Intel Xeon).", "r²SCAN relaxation, 127 runs (165 atoms): 98 to 1,062 s each on 16 vCPUs (AMD EPYC, Intel Xeon).", "HSE06 single point, 3 runs (165 atoms): 389 to 684 s each on 16 vCPUs (AMD EPYC)."]}